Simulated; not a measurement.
{"formula": "KMnPuS3", "space_group": "Cmcm", "property": "orbital make-up of the electronic states", "method": {"name": "r²SCAN+rVV10, with Löwdin's projections of the states", "program": "our DFT code", "known_error": "In our tests on 61 crystals, our DFT code and VASP agreed within 0.05 eV on a centre and 1 point on a share nine times in ten, but another choice of orbitals often changes a share by 10 to 60% of itself, and typically moves a centre by 0.1 eV, or by 0.3 for an early metal's d and 0.7 for a metal's p."}, "notes": ["Our DFT code projects the states on free atoms' orbitals, made orthogonal by Löwdin's method, and our own script averages over energy, so counts and shares are approximate.", "A shell's centre is the mean energy of the middle 80% of its filled states, over all its element's atoms, and its marks are the means around their 10% and 90% points. Its count includes its share of the bonds, so a formally empty shell has one too.", "Energies are from the valence-band top, and states are counted down to −12 eV, or −17 for K 3p, Pu 6d and S 3p. A shell may have gaps between its marks, so its centre is a mean and needn't be a level. Weight in a distant band can pull a mark far out, and the centre too.", "In reality the 5f states of Pu are much changed by spin–orbit coupling and by correlation, which are left out, so their figures are only a rough guide.", "The shares of the highest filled and the lowest empty state are means over any states that are degenerate with them. Those within 0.3 eV can differ, since a flatter band nearby can outweigh that state.", "The rest of the states lies in shells that aren't named, such as most elements' outer s, or in no orbital, as between the atoms. Most metals' empty p shells aren't projected on, so their neighbours' counts and shares take in part of that weight.", "The d shell of Pu is wide enough to take in part of the neighbours' states, so its weight in the filled states can be too high.", "The remaining notes are on the crystal's structure and ground state.", "A partly filled 5f shell has several states in r²SCAN, and a calculation can end in one that is up to 0.1 eV per atom above the lowest, with another gap and another ranking of the magnetic orders.", "r²SCAN puts the filled 5f levels of plutonium too high and the empty ones too low, so the real gap may be much wider than r²SCAN's.", "With spin–orbit coupling a gap in r²SCAN+rVV10 is usually too narrow, so it needn't be nearer the real one than the gap without.", "r²SCAN+rVV10 can choose the wrong magnetic order, or give one to a crystal that really has none."], "caution": "The crystal's structure or ground state is in some doubt; see the notes after the results.", "values": {"filled_shells": {"K 3p": {"electrons_per_atom": 6.0, "centre_eV": -14.29, "lower_mark_eV": -14.4, "upper_mark_eV": -14.0}, "Mn 3d": {"electrons_per_atom": 5.3, "centre_eV": -3.39, "lower_mark_eV": -4.7, "upper_mark_eV": -1.6}, "Pu 6d": {"electrons_per_atom": 2.1, "centre_eV": null, "lower_mark_eV": null, "upper_mark_eV": -2.2}, "Pu 5f": {"electrons_per_atom": 5.3, "centre_eV": -0.74, "lower_mark_eV": -2.2, "upper_mark_eV": -0.1}, "S 3p": {"electrons_per_atom": 4.8, "centre_eV": -3.26, "lower_mark_eV": -4.8, "upper_mark_eV": -1.7}}, "shares_within_0.3_eV_of_the_valence_band_top_percent": {"Pu 5f": 94, "S 3p": 4, "Mn 3d": 1, "the rest": 1}, "shares_within_0.3_eV_of_the_conduction_band_bottom_percent": {"Pu 5f": 79, "S 3p": 7, "Mn 3d": 7, "Pu 6d": 5, "the rest": 2}, "shares_of_the_highest_filled_state_percent": {"Pu 5f": 91, "S 3p": 6, "Mn 3d": 2, "the rest": 1}, "shares_of_the_lowest_empty_state_percent": {"Pu 5f": 85, "Pu 6d": 5, "Mn 3d": 5, "S 3p": 4, "the rest": 2}}, "structure": {"cell": {"a": 4.095, "b": 13.695, "c": 10.856}, "sites": [["K", "4c", 0, 0.2564, 0.25], ["Mn", "4c", 0, 0.5349, 0.25], ["Pu", "4a", 0, 0, 0], ["S", "4c", 0, 0.9388, 0.25], ["S", "8f", 0, 0.3727, 0.5685]], "relaxed_in": "r²SCAN+rVV10", "starting_structure": "a calculated one from the Alexandria database"}, "ground_state": {"method": "r²SCAN+rVV10", "program": "our DFT code", "energy_above_hull_meV_per_atom": 33, "magnetic_order": "antiferromagnetic"}, "notes_on_the_results": {"notes": ["Part of Pu 6d lies far down, among the s bands, which pull its lower mark down to −13.1 eV, and can pull its centre too, which comes out at −5.36 eV, so neither is given as a value.", "The highest energy at which K 3p holds most of the states is −14.15 eV, and the next band begins 0.25 eV above that.", "The remaining notes are on the crystal's structure and ground state.", "The ground state's moments on plutonium are the spins alone, without the orbital moments that spin–orbit coupling brings. The real moments on plutonium, and their order, may be quite different, or they may vanish."]}, "run_times": {"this_property": ["Our DFT code, r²SCAN+rVV10 single point with density of states (24 atoms, 60 k-points, 280-point k-mesh for the density of states, spin-polarised): 4.3 min on 16 vCPUs (Intel Xeon)."]}}